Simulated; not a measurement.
{"formula": "La3Ir2Al4", "space_group": "C2/m", "property": "Bader charges", "method": {"name": "r²SCAN, with Bader's analysis of the density", "program": "our DFT code", "known_error": "In our tests on over 100 crystals, our DFT code's and VASP's mean charges of an element differed by 0.01 e in the median, and by about 0.3 e at most, in perchlorates, where our DFT code's match a calculation with all the electrons."}, "notes": ["Sites are numbered by element in the order of the structure's list, and are given only where an element's atoms differ by 0.05 e or more.", "A Bader charge is not an oxidation state: in a salt it's usually smaller, and in an alloy it also counts how the atoms share the space.", "Our own script averages the atoms' charges, and gives any maximum of the density on a bond between two like atoms of a non-metal or metalloid to those atoms.", "Electrons between the atoms, as in an electride, count as an atom's unless the density has a maximum there.", "The values leave out spin–orbit coupling."], "structure": {"cell": {"a": 10.761, "b": 4.611, "c": 8.437, "beta": 100.27}, "sites": [["La", "2a", 0, 0, 0], ["La", "4i", 0.394, 0, 0.2975], ["Ir", "4i", 0.3099, 0, 0.6266], ["Al", "4i", 0.1134, 0, 0.4164], ["Al", "4i", 0.2828, 0, 0.9101]], "relaxed_in": "r²SCAN", "starting_structure": "a calculated one from the Alexandria database"}, "values": {"mean_charges_e": {"La": 1.27, "Ir": -2.98, "Al": 0.53}, "charges_of_unlike_sites_e": {"La1": 1.07, "La2": 1.38, "Al1": 1.13, "Al2": -0.06}, "mean_basin_volumes_Å3": {"La": 23.9, "Ir": 33.4, "Al": 16.9}}, "ground_state": {"method": "r²SCAN", "program": "our DFT code", "energy_above_hull_meV_per_atom": 86, "magnetic_order": "none"}, "run_times": {"this_property": ["Our DFT code, r²SCAN single point with Bader charges (9 atoms, 450 k-points): 20 s on 16 vCPUs (Intel Xeon)."]}}